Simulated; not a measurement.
{"formula": "ZrFe4Au", "space_group": "F-43m", "property": "Bader charges", "method": {"name": "r²SCAN, with Bader's analysis of the density", "program": "our DFT code", "known_error": "In our tests on over 100 crystals, our DFT code's and VASP's mean charges of an element differed by 0.01 e in the median, and by about 0.3 e at most, in perchlorates, where our DFT code's match a calculation with all the electrons."}, "notes": ["A Bader charge is not an oxidation state: in a salt it's usually smaller, and in an alloy it also counts how the atoms share the space.", "Our own script averages the atoms' charges, and gives any maximum of the density on a bond between two like atoms of a non-metal or metalloid to those atoms.", "Electrons between the atoms, as in an electride, count as an atom's unless the density has a maximum there.", "The values leave out spin–orbit coupling.", "The remaining notes are on the crystal's structure and ground state.", "r²SCAN puts the magnetic metals Cr, Fe and Co too low in energy beside many of their compounds, so one that has been made can seem unstable, most of all where that element is among its competing phases.", "r²SCAN can give a metal moments that are too large, or that the real one lacks, and can choose the wrong order."], "structure": {"cell": {"a": 6.977}, "sites": [["Zr", "4a", 0, 0, 0], ["Fe", "16e", 0.6259, 0.6259, 0.6259], ["Au", "4c", 0.25, 0.25, 0.25]], "relaxed_in": "r²SCAN", "starting_structure": "a calculated one from the Alexandria database"}, "values": {"mean_charges_e": {"Zr": 1.59, "Fe": -0.14, "Au": -1.02}, "mean_basin_volumes_Å3": {"Zr": 13.3, "Fe": 12.7, "Au": 20.8}}, "ground_state": {"method": "r²SCAN", "program": "our DFT code", "energy_above_hull_meV_per_atom": 69, "magnetic_order": "ferrimagnetic"}, "run_times": {"this_property": ["Our DFT code, r²SCAN single point with Bader charges (6 atoms, 1,024 k-points, spin-polarised): 45 s on 4 vCPUs (AMD EPYC)."]}}